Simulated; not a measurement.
{"subject": "AlSb with Ge on 3.12% of the Al sites (5.4×10²⁰ cm⁻³)", "series": ["Dopants on 3.12% of the Al sites of AlSb (5.4×10²⁰ cm⁻³)", "Ge on Al in AlSb"], "host": {"name": "AlSb", "space_group": "F-43m", "conventional_vectors_ang": {"a": [6.158, 0.0, 0.0], "b": [0.0, 0.0, 6.158], "c": [0.0, -6.158, 0.0]}, "about": "Its lattice was relaxed beforehand in our DFT code, with r²SCAN+rVV10.", "conduction_edge_at": "0.88 of the way from Γ to X", "valence_edge_at": "Γ"}, "cell": {"about": "One neutral dopant in a periodic cell with the undoped lattice, so the dopants form an ordered array, all of them substitutional, with no pairs, clusters or compensating defects. It doesn't show whether so much can be dissolved, or how much of it would be active in a real sample. In particular, one neutral dopant can't form a negative DX centre by taking another's electron.", "formula": "Al31Sb32Ge", "nearest_dopants_apart_ang": 12.3, "vectors_ang": [[12.316, 0.0, 0.0], [0.0, 12.316, 0.0], [0.0, 0.0, 12.316]]}, "structure": {"method": "r²SCAN in VASP 6.6.1 (our patched build), on a k-mesh of 3×3×3, through Γ, with our own optimiser. PBEsol first relaxed 6 starts with no symmetry in a cell of 64 atoms: the dopant on its site, with its neighbours moved out or in, with a bond broken in either of two ways, and shaken. r²SCAN then relaxed the lowest few there, each with the symmetry that it nearly had, and the best once more with no symmetry and a bond stretched. A form with less symmetry is taken only if it's lower by about 0.03 eV. In r²SCAN, a dopant whose valence differs from the replaced atom's began with a moment, and unless one is given lost it, or was lower without it. A hybrid's own relaxation, which wasn't run, might trap a carrier that this leaves free.", "site": "Al site, beside 4 Sb", "point_group": "-43m", "keeps_the_site's_symmetry": true, "dopant's_move_ang": 0.0, "bonds_ang": ["Sb 2.725", "Sb 2.725", "Sb 2.725", "Sb 2.725"], "the_replaced_atom's_bonds_ang": ["Sb 2.667", "Sb 2.667", "Sb 2.667", "Sb 2.667"], "atoms_near_the_dopant_ang": ["Ge 0.000 0.000 0.000", "Sb 1.574 -1.574 -1.574", "Sb 1.574 1.574 1.574", "Sb -1.573 -1.574 1.574", "Sb -1.573 1.574 -1.574"]}, "lattice_strain": {"method": "r²SCAN in VASP 6.6.1 (our patched build): the doped cell's stress, less the undoped cell's and corrected for the plane waves' cutoff and the forces left on its atoms, over the host's stiffness. This is the strain that would free the cell, to first order, averaged over the dopant's orientations. It includes the free carriers' own effect. The bands below are at the undoped lattice, and the gap's further change is the undoped host's under this strain, in r²SCAN.", "known_error": "Against measured lattices, for 17 dopants in Si, Ge, diamond, GaAs, GaSb and two oxides, the median error in the strain over the dopants' density was 0.25 Å³, or 9%, with every sign right, which passed our check. In those oxides, Nb's in SrTiO₃ was 1% too large, and Sn's in In₂O₃ 37% too small. It has no layered host.", "mean_linear_strain_percent": 0.072, "linear_strain_over_the_dopants'_density_ang3": 1.35, "gap's_further_change_eV": 0.003}, "bands": {"method": "Each method is a self-consistent run in VASP 6.6.1 (our patched build) on the structure above, with a Gaussian smearing of 0.08 eV and no spin–orbit coupling. Our own script unfolds its orbitals by projecting them on the host's Bloch states. A doped cell's band edge is where most of the weight of the host's edge state has gone, so the dopant's own states may lie in the gap beyond it. Where the dopant splits degenerate states, an edge or valley is the mean of those that fold onto one k-point of the cell. Changes are from the same cell with no dopant, and an edge's own shift is against the mean potential at the cores of the host's atoms beyond the dopant's neighbours. A share on an atom is that of the weight within all the atoms' spheres. Carriers count as free where over half of their orbital (or 35%, if that gives a whole number of them) lies on the host's few states nearest the edge, or nearly all on its nearest dozen, and the edge itself holds some. Two filled orbitals that share one such state evenly count as one. The plane waves reach 430 eV, with the PAW files Al_GW, Ge_d_GW and Sb_GW. Levels are from the doped cell's valence edge, and their ranges are over the k-points that were run. The dopant's own are the states with over a quarter of their weight on it, within the energies that were looked at.", "known_error": "Which of a dopant's carriers are bound, and its own levels, weren't checked against measurements, and one dopant in a cell can't be a mixture of charge states. Mo on 6.25% of In₂O₃'s In sites has no free electrons here in HSE06, though measured Mo-doped films have 2 to 5×10²⁰ cm⁻³. In our tests on F in ZnO and Al in Si, a cutoff of 620 eV with finer grids moved the meta-GGAs' change of gap, Fermi level and mass by at most 1%. For Al in 54 atoms of Si, a finer k-mesh moved HSE06's by 3%, 1% and under 1%. The array's shape matters. For 147 dopants in two shapes of cell, scaled to one concentration, r²SCAN's change of gap differed by a median of 0.012 eV (28% of it), and for one in ten by over 0.04 eV, or more than its own size.", "HSE06, a screened hybrid": {"k_mesh": "2×2×2, shifted off Γ", "spin": "It was started with a moment, and the array's moments are all parallel. An edge's level is the two spins' mean.", "outcome": "It gives no free carriers.", "moment_bohr_magnetons": {"cell": 1.0, "in_the_dopant's_sphere": 0.13, "in_its_neighbours'": 0.35}, "undoped_gap_eV": 1.739, "gap_change_eV": 0.026, "conduction_edge": {"shift_eV": 0.01, "weight_kept_percent": 85, "on_the_dopant_percent": 3.4, "split_in_the_minority_spin_between": [{"shift_eV": -0.335, "weight_percent": 13}, {"shift_eV": 0.027, "weight_percent": 85}], "minority_spin_over_majority_eV": 0.033}, "valence_edge": {"shift_eV": -0.016, "weight_kept_percent": 100, "on_the_dopant_percent": 0.6, "minority_spin_over_majority_eV": 0.012}, "gap_between_the_cell's_filled_and_empty_bands_at_the_k_points_run_eV": -0.038, "next_valleys": [{"band": "conduction", "at": "L", "from_the_edge_when_undoped_eV": 0.191, "change_eV": null}, {"band": "conduction", "at": "Γ", "from_the_edge_when_undoped_eV": 0.527, "change_eV": null}], "conduction_band_at_the_level_that_one_electron_for_each_dopant_would_reach": {"slope_over_the_undoped_band's": 0.98, "at_each_pair_of_k_points": [1.0, 0.98, 0.97], "with_only_the_seven_nearest_put_down_to_the_array": 0.98, "with_the_array's_own_slowing": 0.95, "weight_kept_percent": 79, "on_the_dopant_percent": 3.5, "mostly_in_its_shell": "p", "on_the_replaced_atom_when_undoped_percent": 1.4}, "impurity_bands_in_the_gap": [{"spin": "majority", "range_at_its_few_k_points_eV": [0.77, 1.22], "on_the_dopant_percent": 21, "on_its_neighbours_percent": 49, "can_hold_electrons": 1}, {"spin": "minority", "range_at_its_few_k_points_eV": [1.18, 1.62], "on_the_dopant_percent": 20, "on_its_neighbours_percent": 44, "can_hold_electrons": 1}], "energies_looked_at_eV": [-1.1, 3.6], "notes": ["The cell's own gap is negative, as its filled and empty bands overlap.", "Its k-mesh is too coarse to give a wide band's mean level or filling, and may part one such band into several entries."]}, "r²SCAN, a meta-GGA": {"k_mesh": "6×6×6, shifted off Γ", "spin": "It was started with a moment, and the array's moments are all parallel. An edge's level is the two spins' mean.", "outcome": "It gives no free carriers to the host's bands. The Fermi level lies in a partly filled band of the dopant's own making.", "undoped_gap_eV": 1.469, "gap_change_eV": 0.027, "conduction_edge": {"shift_eV": 0.01, "weight_kept_percent": 88, "on_the_dopant_percent": 3.4, "split_in_the_minority_spin_between": [{"shift_eV": -0.439, "weight_percent": 10}, {"shift_eV": 0.013, "weight_percent": 88}], "minority_spin_over_majority_eV": 0.006}, "valence_edge": {"shift_eV": -0.017, "weight_kept_percent": 100, "on_the_dopant_percent": 0.6, "minority_spin_over_majority_eV": 0.003}, "next_valleys": [{"band": "conduction", "at": "L", "from_the_edge_when_undoped_eV": 0.229, "change_eV": null}, {"band": "conduction", "at": "Γ", "from_the_edge_when_undoped_eV": 0.626, "change_eV": -0.045}], "conduction_band_at_the_level_that_one_electron_for_each_dopant_would_reach": {"slope_over_the_undoped_band's": 0.96, "at_each_pair_of_k_points": [0.82, 1.0, 0.98, 0.98], "with_only_the_seven_nearest_put_down_to_the_array": 0.91, "with_the_array's_own_slowing": 0.86, "weight_kept_percent": 79, "on_the_dopant_percent": 3.5, "mostly_in_its_shell": "p", "on_the_replaced_atom_when_undoped_percent": 1.4}, "impurity_bands_in_the_gap": [{"spin": "majority", "mean_eV": 1.13, "range_eV": [0.75, 1.24], "filled_percent": 63, "on_the_dopant_percent": 20, "on_its_neighbours_percent": 49, "can_hold_electrons": 1}, {"spin": "minority", "mean_eV": 1.19, "range_eV": [0.82, 1.3], "filled_percent": 37, "on_the_dopant_percent": 20, "on_its_neighbours_percent": 48, "can_hold_electrons": 1}], "energies_looked_at_eV": [-1.1, 3.3]}, "TASK, a meta-GGA made for band gaps": {"k_mesh": "6×6×6, shifted off Γ", "spin": "It was started with a moment, and the array's moments are all parallel. An edge's level is the two spins' mean.", "outcome": "It gives no free carriers.", "moment_bohr_magnetons": {"cell": 0.87, "in_the_dopant's_sphere": 0.14, "in_its_neighbours'": 0.34}, "undoped_gap_eV": 2.083, "gap_change_eV": 0.011, "conduction_edge": {"shift_eV": -0.002, "weight_kept_percent": 90, "on_the_dopant_percent": 4.0, "minority_spin_over_majority_eV": 0.033}, "valence_edge": {"shift_eV": -0.013, "weight_kept_percent": 100, "on_the_dopant_percent": 0.6, "minority_spin_over_majority_eV": 0.015}, "gap_between_the_cell's_filled_and_empty_bands_at_the_k_points_run_eV": -0.118, "next_valleys": [{"band": "conduction", "at": "L", "from_the_edge_when_undoped_eV": 0.373, "change_eV": null}, {"band": "conduction", "at": "Γ", "from_the_edge_when_undoped_eV": 0.956, "change_eV": -0.101}], "conduction_band_at_the_level_that_one_electron_for_each_dopant_would_reach": {"slope_over_the_undoped_band's": 0.97, "at_each_pair_of_k_points": [0.88, 1.0, 0.98, 0.98], "with_only_the_seven_nearest_put_down_to_the_array": 0.94, "with_the_array's_own_slowing": 0.91, "weight_kept_percent": 83, "on_the_dopant_percent": 4.1, "mostly_in_its_shell": "p", "on_the_replaced_atom_when_undoped_percent": 1.3}, "impurity_bands_in_the_gap": [{"spin": "majority", "mean_eV": 1.35, "range_eV": [1.02, 1.44], "filled_percent": 94, "on_the_dopant_percent": 21, "on_its_neighbours_percent": 53, "can_hold_electrons": 1}, {"spin": "minority", "mean_eV": 1.65, "range_eV": [1.32, 1.74], "filled_percent": 6, "on_the_dopant_percent": 22, "on_its_neighbours_percent": 51, "can_hold_electrons": 1}], "energies_looked_at_eV": [-1.1, 3.9], "notes": ["The cell's own gap is negative, as its filled and empty bands overlap."]}, "LAK, a meta-GGA made for gaps and bonding": {"k_mesh": "6×6×6, shifted off Γ", "spin": "It was started with a moment, and the array's moments are all parallel. An edge's level is the two spins' mean.", "outcome": "It gives no free carriers.", "moment_bohr_magnetons": {"cell": 0.9, "in_the_dopant's_sphere": 0.12, "in_its_neighbours'": 0.34}, "undoped_gap_eV": 1.645, "gap_change_eV": 0.029, "conduction_edge": {"shift_eV": 0.013, "weight_kept_percent": 83, "on_the_dopant_percent": 3.6, "split_in_the_minority_spin_between": [{"shift_eV": -0.313, "weight_percent": 14}, {"shift_eV": 0.025, "weight_percent": 82}], "minority_spin_over_majority_eV": 0.025}, "valence_edge": {"shift_eV": -0.016, "weight_kept_percent": 99, "on_the_dopant_percent": 0.7, "minority_spin_over_majority_eV": 0.013}, "gap_between_the_cell's_filled_and_empty_bands_at_the_k_points_run_eV": -0.121, "next_valleys": [{"band": "conduction", "at": "L", "from_the_edge_when_undoped_eV": 0.216, "change_eV": null}, {"band": "conduction", "at": "Γ", "from_the_edge_when_undoped_eV": 0.705, "change_eV": -0.079}], "conduction_band_at_the_level_that_one_electron_for_each_dopant_would_reach": {"slope_over_the_undoped_band's": 0.99, "at_each_pair_of_k_points": [1.0, 0.99, 0.98], "with_only_the_seven_nearest_put_down_to_the_array": 0.99, "with_the_array's_own_slowing": 0.96, "weight_kept_percent": 79, "on_the_dopant_percent": 3.7, "mostly_in_its_shell": "p", "on_the_replaced_atom_when_undoped_percent": 1.3}, "impurity_bands_in_the_gap": [{"spin": "majority", "mean_eV": 1.15, "range_eV": [0.79, 1.26], "filled_percent": 95, "on_the_dopant_percent": 20, "on_its_neighbours_percent": 51, "can_hold_electrons": 1}, {"spin": "minority", "mean_eV": 1.5, "range_eV": [1.14, 1.62], "filled_percent": 5, "on_the_dopant_percent": 20, "on_its_neighbours_percent": 47, "can_hold_electrons": 1}], "energies_looked_at_eV": [-1.1, 3.4], "notes": ["The cell's own gap is negative, as its filled and empty bands overlap."]}}, "run_times": ["PBEsol relaxation of a doped cell in VASP, 6 runs (64 atoms): 166 to 597 s each on 8 vCPUs (AMD EPYC, Intel Xeon).", "r²SCAN relaxation of a doped cell in VASP, 3 runs (64 atoms): 217 to 1,821 s each on 32 vCPUs (AMD EPYC, Intel Xeon).", "r²SCAN bands of the doped cell in VASP, 2 runs (64 atoms): 1,227 to 1,299 s each on 32 vCPUs (AMD EPYC, Intel Xeon).", "r²SCAN stress of the doped cell in VASP (64 atoms): 2,748 s on 32 vCPUs (AMD EPYC).", "r²SCAN stress of the undoped cell in VASP (64 atoms): 745 s on 16 vCPUs (AMD EPYC).", "r²SCAN bands of the undoped cell in VASP (64 atoms): 622 s on 32 vCPUs (Intel Xeon).", "TASK bands of the doped cell in VASP (64 atoms): 2,643 s on 32 vCPUs (Intel Xeon).", "TASK bands of the undoped cell in VASP (64 atoms): 1,067 s on 32 vCPUs (AMD EPYC).", "LAK bands of the doped cell in VASP (64 atoms): 1,484 s on 32 vCPUs (AMD EPYC).", "LAK bands of the undoped cell in VASP (64 atoms): 708 s on 32 vCPUs (AMD EPYC).", "HSE06 bands of the doped cell in VASP (64 atoms): 5,615 s on 32 vCPUs (Intel Xeon).", "HSE06 bands of the undoped cell in VASP (64 atoms): 2,453 s on 32 vCPUs (AMD EPYC)."]}